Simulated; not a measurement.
{"formula": "C4H8CuF2N2O2", "space_group": "P2_1/c", "property": "effective masses", "method": {"name": "r²SCAN+rVV10 without spin–orbit coupling or phonons, as the bare bands' conductivity masses, averaged over each edge's carriers at 300 K", "program": "The DFT code and BoltzTraP2 26.3.1", "known_error": "We have no test on magnets or on bands as narrow as its electrons' and holes', whose masses depend strongly on the functional, and whose real carriers often hop as small polarons."}, "notes": ["A carrier's mass is the harmonic mean over directions.", "The distance to the next band is the least at one k-point, among the states within 0.1 eV of the edge.", "The moments are held in their order, which a real crystal may have lost at 300 K. Another order, even of nearly the same energy, can halve or double a heavy mass.", "Values are capped at 50 mₑ. A heavier mass is only rough, and the interpolation's noise can make it far too light.", "Coordinates of k are in the reciprocal axes of the conventional cell.", "The remaining notes are on the crystal's structure and ground state.", "r²SCAN binds monovalent Cu in oxides too weakly against divalent Cu and the metal, by about 0.1 eV for each Cu atom in our test against measurement. So it makes Cu₂O unstable against CuO and Cu, though the real one is stable.", "Without a U, the gap in r²SCAN+rVV10 of a compound with moments on an open d shell can be several times too narrow.", "r²SCAN+rVV10 can choose the wrong magnetic order, or give one to a crystal that really has none."], "caution": "Some of these results are doubtful; see the notes after them.", "structure": {"cell": {"a": 7.511, "b": 7.39, "c": 6.753, "beta": 114.87}, "sites": [["N", "4e", 0.3212, 0.0335, 1.0089], ["H", "4e", 0.0483, 0.1152, 0.3652], ["H", "4e", 0.1051, 0.5908, 0.89], ["H", "4e", 0.2496, 0.1807, 0.7247], ["H", "4e", 0.4274, 0.6195, 0.7913], ["Cu", "2a", 0, 0, 0], ["C", "4e", 0.3614, 0.0993, 0.8481], ["C", "4e", 0.4601, 0.5659, 0.6607], ["O", "4e", 0.1173, 0.0219, 0.3172], ["F", "4e", 0.0594, 0.7426, 0.034]], "relaxed_in": "r²SCAN+rVV10", "starting_structure": "a measured one from the Crystallography Open Database"}, "values": {"electron_mass_mₑ": "over 50", "electron_masses_by_direction_mₑ": {"at 18° from the normal to the ab plane": 39, "along b": "over 50", "at 18° from a": "over 50"}, "electron_density_of_states_mass_mₑ": 20, "effective_density_of_conduction_states_at_300_K_per_cm3": 2.3e+21, "conduction_bottom_at": "zone-boundary point k = (0.5, 0, 0)", "distance_to_the_next_conduction_band_of_its_spin_eV": 0.99, "hole_mass_mₑ": 3.3, "hole_masses_by_direction_mₑ": {"along a": 1.1, "normal to the ab plane": "over 50", "along b": "over 50"}, "hole_density_of_states_mass_mₑ": 8.4, "effective_density_of_valence_states_at_300_K_per_cm3": 6.1e+20, "valence_top_at": "Γ", "distance_to_the_next_valence_band_of_its_spin_eV": 0.51}, "ground_state": {"method": "r²SCAN+rVV10", "program": "dft", "energy_above_hull_meV_per_atom": 206, "magnetic_order": "antiferromagnetic"}, "notes_on_the_results": {"notes": ["Electrons, whose edge lies at the zone-boundary point k = (0.5, 0, 0): 38.8 mₑ at 18° from the normal to the ab plane, 160 along b and 250 at 18° from a, with a harmonic mean of 83. Their density-of-states mass, with all bands and valleys, is 20.4 mₑ. At the edge's own wavevector, the next band of its spin lies 1.14 eV higher. Among the states within 0.1 eV of the edge, that vertical distance falls to about 0.99 eV.", "Holes, whose edge lies at Γ: 1.10 mₑ along a, 150 normal to the ab plane and 260 along b, with a harmonic mean of 3.28. Their density-of-states mass, with all bands and valleys, is 8.42 mₑ. At the edge's own wavevector, the next band of its spin lies 0.51 eV lower. Among the states within 0.1 eV of the edge, that vertical distance is no smaller.", "The gap of these bands, 1.12 eV, is well under HSE06's, 3.86, but HSE06 can overstate the gaps of such compounds, so either may be the nearer.", "The remaining notes are on the crystal's structure and ground state.", "Its volume ends 8% smaller than in the measured structure from which it began. The calculation leaves out thermal and zero-point expansion.", "Started from a learned potential's guess instead, DFT relaxes the crystal into another form, with space group P2_1/c and 8.69 Å³ per atom, which is 6 meV per atom lower, and which the energy above the hull doesn't count."]}, "run_times": {"this_property": ["r²SCAN+rVV10 single point with band energies, 5 runs (38 atoms, 120 k-points, spin-polarised): from 35 s (bands at 74 k-points) to 66 s (bands at 320 k-points) on 16 vCPUs (AMD EPYC), summing to 4.6 min.", "BoltzTraP2, band interpolation and Boltzmann transport (38 atoms, 4 bands, 610 irreducible k-points): 6 s on 4 vCPUs (Intel Xeon).", "Together these used 73 vCPU-minutes."]}}